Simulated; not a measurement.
{"formula": "Cs2Te5", "space_group": "Cmcm", "property": "infrared spectrum", "method": {"name": "r²SCAN+rVV10, from the harmonic vibrations at Γ and the Born charges, with the response to a field in r²SCAN", "program": "dft", "known_error": "In our tests of r²SCAN on 200 measured infrared and Raman lines of 41 crystals, half of the frequencies were within 1.6% and nine in ten within 7%, soft ones worst, but no intensity was compared with a measurement."}, "notes": ["By symmetry, the optical modes are 6Ag + 6B1g + 3B2g + 6B3g, seen in Raman spectra alone; 5B1u + 5B2u + 5B3u, seen in infrared spectra alone; and 3Au, seen in neither.", "Only a few kinds of bond are examined in naming a mode's motion, so it may also stretch others.", "The lines are at their harmonic, transverse frequencies. Stability away from Γ wasn't calculated. Intensities are areas, averaged over directions and for a mole of the formula as it's written. A relative one has the largest as 100, and is null where symmetry forbids the line. Brackets give the direction of the field that is absorbed. Only the main shares of the kinetic energy are given.", "The values leave out spin–orbit coupling.", "The remaining notes are on the crystal's structure and ground state.", "Without spin–orbit coupling, a narrow gap in r²SCAN+rVV10 of a compound of Sb, Te, Hg or Tl can be too wide as well as too narrow."], "values": {"infrared_active_lines": 15, "strongest_line_cm-1": 77, "its_intensity_km_per_mol": 344, "total_intensity_km_per_mol": 843, "highest_polar_longitudinal_frequency_cm-1": 172, "lines": [{"frequency_cm-1": 27, "symmetry": "B1u (∥ c)", "relative_intensity": 0, "raman_active": false, "kinetic_energy": "Te 98%"}, {"frequency_cm-1": 31, "symmetry": "B1g", "relative_intensity": null, "raman_active": true, "kinetic_energy": "Te 78%, Cs 22%"}, {"frequency_cm-1": 38, "symmetry": "B1g", "relative_intensity": null, "raman_active": true, "kinetic_energy": "Te 86%"}, {"frequency_cm-1": 38, "symmetry": "B3g", "relative_intensity": null, "raman_active": true, "kinetic_energy": "Te 67%, Cs 33%"}, {"frequency_cm-1": 42, "symmetry": "B3u (∥ a)", "relative_intensity": 0, "raman_active": false, "kinetic_energy": "Te 53%, Cs 47%"}, {"frequency_cm-1": 44, "symmetry": "Ag", "relative_intensity": null, "raman_active": true, "kinetic_energy": "Cs 94%"}, {"frequency_cm-1": 47, "symmetry": "Ag", "relative_intensity": null, "raman_active": true, "kinetic_energy": "Cs 78%, Te 22%"}, {"frequency_cm-1": 48, "symmetry": "B1u (∥ c)", "relative_intensity": 3, "raman_active": false, "kinetic_energy": "Cs 59%, Te 41%"}, {"frequency_cm-1": 52, "symmetry": "B1g", "relative_intensity": null, "raman_active": true, "kinetic_energy": "Cs 56%, Te 44%"}, {"frequency_cm-1": 52, "symmetry": "B3g", "relative_intensity": null, "raman_active": true, "kinetic_energy": "Cs 65%, Te 35%"}, {"frequency_cm-1": 55, "symmetry": "B2u (∥ b)", "relative_intensity": 6, "raman_active": false, "kinetic_energy": "Cs 68%, Te 32%"}, {"frequency_cm-1": 56, "symmetry": "B2u (∥ b)", "relative_intensity": 2, "raman_active": false, "kinetic_energy": "Cs 94%"}, {"frequency_cm-1": 59, "symmetry": "B1g", "relative_intensity": null, "raman_active": true, "kinetic_energy": "Cs 70%, Te 30%"}, {"frequency_cm-1": 61, "symmetry": "B3u (∥ a)", "relative_intensity": 14, "raman_active": false, "kinetic_energy": "Cs 85%, Te 15%"}, {"frequency_cm-1": 61, "symmetry": "Au", "relative_intensity": null, "raman_active": false, "kinetic_energy": "Te 100%"}, {"frequency_cm-1": 62, "symmetry": "B2g", "relative_intensity": null, "raman_active": true, "kinetic_energy": "Te 100%"}, {"frequency_cm-1": 63, "symmetry": "B1u (∥ c)", "relative_intensity": 4, "raman_active": false, "kinetic_energy": "Cs 69%, Te 31%"}, {"frequency_cm-1": 65, "symmetry": "B2g", "relative_intensity": null, "raman_active": true, "kinetic_energy": "Te 100%"}, {"frequency_cm-1": 67, "symmetry": "B3g", "relative_intensity": null, "raman_active": true, "kinetic_energy": "Cs 66%, Te 34%"}, {"frequency_cm-1": 74, "symmetry": "B1g", "relative_intensity": null, "raman_active": true, "kinetic_energy": "Te 72%, Cs 28%"}, {"frequency_cm-1": 75, "symmetry": "B2u (∥ b)", "relative_intensity": 0, "raman_active": false, "kinetic_energy": "Te 96%"}, {"frequency_cm-1": 77, "symmetry": "B1u (∥ c)", "relative_intensity": 100, "raman_active": false, "kinetic_energy": "Te 92%", "motion": "stretches Te–Te"}, {"frequency_cm-1": 81, "symmetry": "Ag", "relative_intensity": null, "raman_active": true, "kinetic_energy": "Te 78%, Cs 22%"}, {"frequency_cm-1": 82, "symmetry": "B3g", "relative_intensity": null, "raman_active": true, "kinetic_energy": "Te 69%, Cs 31%"}, {"frequency_cm-1": 83, "symmetry": "B3u (∥ a)", "relative_intensity": 10, "raman_active": false, "kinetic_energy": "Te 63%, Cs 37%"}, {"frequency_cm-1": 88, "symmetry": "B1g", "relative_intensity": null, "raman_active": true, "kinetic_energy": "Te 91%", "motion": "stretches Te–Te"}, {"frequency_cm-1": 90, "symmetry": "B1u (∥ c)", "relative_intensity": 39, "raman_active": false, "kinetic_energy": "Te 67%, Cs 33%"}, {"frequency_cm-1": 91, "symmetry": "B3u (∥ a)", "relative_intensity": 63, "raman_active": false, "kinetic_energy": "Te 99%", "motion": "stretches Te–Te"}, {"frequency_cm-1": 95, "symmetry": "Au", "relative_intensity": null, "raman_active": false, "kinetic_energy": "Te 100%"}, {"frequency_cm-1": 95, "symmetry": "Ag", "relative_intensity": null, "raman_active": true, "kinetic_energy": "Te 95%"}, {"frequency_cm-1": 96, "symmetry": "B2g", "relative_intensity": null, "raman_active": true, "kinetic_energy": "Te 100%"}, {"frequency_cm-1": 97, "symmetry": "B2u (∥ b)", "relative_intensity": 0, "raman_active": false, "kinetic_energy": "Te 99%"}, {"frequency_cm-1": 115, "symmetry": "B3g", "relative_intensity": null, "raman_active": true, "kinetic_energy": "Te 95%", "motion": "stretches Te–Te"}, {"frequency_cm-1": 120, "symmetry": "B2u (∥ b)", "relative_intensity": 1, "raman_active": false, "kinetic_energy": "Te 97%"}, {"frequency_cm-1": 120, "symmetry": "Ag", "relative_intensity": null, "raman_active": true, "kinetic_energy": "Te 99%"}, {"frequency_cm-1": 161, "symmetry": "B3g", "relative_intensity": null, "raman_active": true, "kinetic_energy": "Te 100%", "motion": "stretches Te–Te"}, {"frequency_cm-1": 163, "symmetry": "Ag", "relative_intensity": null, "raman_active": true, "kinetic_energy": "Te 100%", "motion": "stretches Te–Te"}, {"frequency_cm-1": 169, "symmetry": "Au", "relative_intensity": null, "raman_active": false, "kinetic_energy": "Te 100%", "motion": "stretches Te–Te"}, {"frequency_cm-1": 172, "symmetry": "B3u (∥ a)", "relative_intensity": 0, "raman_active": false, "kinetic_energy": "Te 100%", "motion": "stretches Te–Te"}]}, "structure": {"cell": {"a": 9.37, "b": 12.266, "c": 10.166}, "sites": [["Cs", "4c", 0, 0.0689, 0.25], ["Cs", "4c", 0, 0.711, 0.25], ["Te", "4c", 0, 0.3881, 0.25], ["Te", "16h", 0.2317, 0.3915, 0.0386]], "relaxed_in": "r²SCAN+rVV10", "starting_structure": "a calculated one from the Materials Project"}, "ground_state": {"method": "r²SCAN+rVV10", "program": "dft", "energy_above_hull_meV_per_atom": 0, "magnetic_order": "none"}, "notes_on_the_results": {"notes": ["The Born charges, as means over directions and each element's atoms, are 1.41 for Cs and −0.56 for Te. A line's dipole needn't follow from the mean Born charges, since their principal values run from 1.05 to 1.86 for Cs and from −3.10 to 5.95 for Te."]}, "run_times": {"this_property": ["r²SCAN+rVV10 finite-difference Γ-point phonons with their ground state (14 atoms, 60 k-points): 87 s on 16 vCPUs (AMD EPYC).", "r²SCAN DFPT permittivity and Born charges with their ground state (14 atoms, 60 k-points, further k-points of its own for the field's response): 2.0 min on 16 vCPUs (AMD EPYC).", "Together these used 55 vCPU-minutes."]}}